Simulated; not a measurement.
{"formula": "HfCoIrGa", "space_group": "F-43m", "property": "magnetic moments under pressure", "method": {"name": "r²SCAN, from cells of slightly less and more volume with the shape and atoms relaxed, at 0 K", "program": "dft", "known_error": "In our tests of r²SCAN on three strongly magnetic metals, the net moment's fall with pressure was within 12% of the measured one in two of them, but three times too small in YFe₂, and in 29 crystals whose d ln m/d ln V was 1 or more, another meta-GGA found no magnetic order in half, and typically differed by a factor of two in the rest."}, "notes": ["The values leave out spin–orbit coupling.", "The remaining notes are on the crystal's structure and ground state.", "r²SCAN can give a metal moments that are too large, or that the real one lacks, and can choose the wrong order."], "structure": {"cell": {"a": 6.192}, "sites": [["Hf", "4a", 0, 0, 0], ["Co", "4c", 0.25, 0.25, 0.25], ["Ir", "4d", 0.75, 0.75, 0.75], ["Ga", "4b", 0.5, 0.5, 0.5]], "relaxed_in": "r²SCAN", "starting_structure": "a calculated one from the Alexandria database"}, "values": {"log_moment_slope_with_log_volume": 1.09, "hydrostatic_bulk_modulus_GPa": 197}, "ground_state": {"method": "r²SCAN", "program": "dft", "energy_above_hull_meV_per_atom": 0, "magnetic_order": "antiferromagnetic"}, "notes_on_the_results": {"notes": ["With 2% less and more volume (steps of 0.02 in ln V), and the shape and atoms relaxed, in the same magnetic order, the pressure changes by +4.13 and −3.77 GPa, which is a bulk modulus of 197 GPa.", "The integral of the spin density's size, which is 0.47 μB per atom, changes by −2.20% when squeezed and by +2.17% when stretched, so d ln m/d ln V is 1.09."]}, "run_times": {"this_property": ["r²SCAN relaxation in a fixed cell, 5 runs (8 atoms, 720 k-points, spin-polarised, 1 step): 16 to 28 s each on 16 vCPUs, summing to 1.8 min."]}}